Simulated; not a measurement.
{"formula": "Y2BiFeO7", "space_group": "Imma", "property": "relaxed structure and formation energy", "method": {"name": "r²SCAN+U (U = 2.5 eV on Fe)", "program": "dft", "known_error": "On oxides and halides with a U in our tests, it missed measured formation enthalpies by 0.03 eV per atom and volumes by 1% on average. Its competing phases and elements may have used any of our builds. Put on one zero, their energies agreed within 0.13 meV per atom in nine of ten, but about one magnetic run in fifty ended in another state."}, "notes": ["The values with spin–orbit coupling rest on a further run, with no atom moved and the spins started along c. All the others leave it out. In our tests on four compounds of Pb, formation energies lay 0.12 eV per atom below measured enthalpies on average without the coupling, and 0.03 below with it.", "The hull is built from a list of measured and predicted phases of these elements, in the same method. Most of those were relaxed by a learned potential and then loosely by DFT, which in a few left the potential's cell as it was.", "The energies of the metals with a U, and of O₂, F₂ and Cl₂, each have a shift that is fitted to measured formation enthalpies.", "A label such as Y1 counts that element's sites, in the structure's order.", "Our list of phases has no other structure of this formula, so none was compared.", "In our tests on oxides, the gap in r²SCAN with a U missed measured ones by 0.5 eV on average, and was about as often too wide as too narrow.", "r²SCAN+U can choose the wrong magnetic order, or give one to a crystal that really has none."], "caution": "Some of these results are doubtful; see the notes after them.", "values": {"formation_energy_eV_per_atom": -2.544, "energy_above_hull_meV_per_atom": 20, "band_gap_eV": 1.09, "gap_is_direct": false, "least_direct_gap_eV": 1.5, "density_g_per_cm3": 6.55, "volume_Å3_per_atom": 12.77, "magnetic_order": "antiferromagnetic", "kind_of_order_is_decided_in_this_method": true, "net_moment_μB_per_formula_unit": 0.0, "formation_energy_with_spin_orbit_eV_per_atom": -2.502, "band_gap_with_spin_orbit_eV": 1.12, "dimensions_of_bonding": 3, "is_polar": false, "nearest_neighbours_Å": {"Fe–O": 2.0, "Bi–O": 2.07, "Y–O": 2.24}, "neighbours": {"Y1 and Y2": "8 O at 2.24 to 2.57 Å", "Bi": "6 O (4 at 2.07 and 2 at 2.11 Å) [BiO₆ octahedron, angles 80 to 100°]", "Fe": "6 O (2 at 2.00 and 4 at 2.05 Å) [FeO₆ octahedron, angles 79 to 101°]", "O1": "4 Y (2 at 2.24 and 2 at 2.26 Å)", "O2": "2 Bi at 2.11 Å (123° apart) and 2 Y at 2.42 Å", "O3": "2 Fe at 2.00 Å (131° apart) and 2 Y at 2.57 Å", "O4": "1 Fe at 2.05 Å, 1 Bi at 2.07 Å (Fe–O–Bi 126°) and 2 Y at 2.46 and 2.51 Å"}, "shortest_distances_of_other_pairs_Å": {"Y–Y": 3.65, "Y–Bi": 3.65, "Fe–Fe": 3.65, "Y–Fe": 3.67, "Bi–Fe": 3.67, "Bi–Bi": 3.72}, "lowest_mixture_of_other_formulas": [{"formula": "YBiO4", "space_group": "P2/c", "share_of_atoms": 0.436, "formation_energy_eV_per_atom": -2.306, "structure_is_by_analogy": true}, {"formula": "Y3Fe5O12", "space_group": "Ia-3d", "share_of_atoms": 0.364, "formation_energy_eV_per_atom": -2.583, "structure_is_from": "the Materials Project"}, {"formula": "Y3BiO7", "space_group": "P-1", "share_of_atoms": 0.2, "formation_energy_eV_per_atom": -3.091, "structure_is_by_analogy": true}], "energy_above_that_mixture_meV_per_atom": 20}, "structure": {"cell": {"a": 7.291, "b": 7.432, "c": 10.373}, "sites": [["Y", "4a", 0, 0, 0], ["Y", "4c", 0.25, 0.25, 0.25], ["Bi", "4b", 0, 0, 0.5], ["Fe", "4d", 0.25, 0.25, 0.75], ["O", "4e", 0, 0.25, 0.1243], ["O", "4e", 0, 0.25, 0.4034], ["O", "4e", 0, 0.25, 0.8293], ["O", "16j", 0.2165, 0.0379, 0.6265]], "relaxed_in": "r²SCAN+U (U = 2.5 eV on Fe)", "before_relaxation": {"source": "a guess, made by putting other elements into another crystal's structure, and relaxing or resizing it with learned potentials", "space_group": "Imma", "cell": {"a": 7.277, "b": 7.353, "c": 10.296}, "sites": [["Y", "4a", 0, 0, 0], ["Y", "4c", 0.25, 0.25, 0.25], ["Bi", "4b", 0, 0, 0.5], ["Fe", "4d", 0.25, 0.25, 0.75], ["O", "4e", 0, 0.25, 0.1243], ["O", "4e", 0, 0.25, 0.3983], ["O", "4e", 0, 0.25, 0.8266], ["O", "16j", 0.2192, 0.0447, 0.6277]]}}, "notes_on_the_results": {"notes": ["A learned potential took the relaxation's first steps, and DFT finished it. Its relaxation looked for no distortion of lower symmetry, except any that an order of spins or orbitals brings. A separate calculation of its harmonic phonons, in the same method, gave an imaginary mode. That may mean that the crystal would distort at 0 K, but in a metal or a magnet it can also be only an error of that calculation. These values are for the structure as given.", "Through its 8 O, Y1 shares edges with 6 Y, 2 Bi and 4 Fe. Through its 8 O, Y2 shares edges with 6 Y, 4 Bi and 2 Fe. Through its 6 O, Bi shares edges with 6 Y, and corners with 2 Bi (Bi–O–Bi 123°) and 4 Fe. Through its 6 O, Fe shares edges with 6 Y, and corners with 4 Bi and 2 Fe (Fe–O–Fe 131°).", "The formation energy is relative to hcp Y (ferromagnetic in r²SCAN, unlike the real metal; the moments lower that metal by about 40 meV per Y atom), rhombohedral Bi, Fe's fitted energy and O₂'s fitted energy.", "The relaxed crystal is itself among the listed phases, one built by analogy with a form of Y₂FeSbO₇.", "Occupations of the d shells' natural orbitals, out of 1 for each spin, with U = 2.5 eV on Fe: Fe, majority 1.00 × 2, 0.99 × 2, 0.98 and minority 0.30, 0.23, 0.09 × 2, 0.06.", "The band gap is indirect, from a point near k = (0.48, 0.44, 0.47) to Γ. The least direct gap lies at Γ. Here k is in the reciprocal axes of the conventional cell."]}, "run_times": {"relaxation_and_ground_state": ["The learned potential PET-OMat, first guess at the structure, which DFT may not use (22 atoms): 12 s on 4 vCPUs (AMD EPYC).", "r²SCAN+U single point, 6 runs (22 atoms): from 21 s (45 k-points, spin-polarised) to 45 s (4×4×4 k-mesh, spin-polarised, light settings) on 4 vCPUs (AMD EPYC), summing to 3.5 min.", "r²SCAN+U single point, 11 runs (spin-polarised): from 12 s (22 atoms, 4×4×4 k-mesh, light settings) to 44 s (88 atoms, 16 k-points, light settings) on 16 vCPUs (AMD EPYC), summing to 4.5 min.", "r²SCAN+U search for the lowest filling of the orbitals (22 atoms, 2×2×2 k-mesh, spin-polarised, light settings): 43 s on 4 vCPUs (AMD EPYC).", "r²SCAN+U relaxation, 2 runs (22 atoms, spin-polarised, 6 steps): 13 s (4×4×4 k-mesh) and 19 s (45 k-points) on 16 vCPUs (AMD EPYC).", "r²SCAN+U single point with band energies, 4 runs (22 atoms, spin-polarised): from 9 s (3×3×3 k-mesh, bands at 13 k-points) to 37 s (5×5×5 k-mesh, bands at 79 k-points) on 16 vCPUs (AMD EPYC), summing to 84 s.", "r²SCAN+U+SOC single point with band energies (22 atoms, 3×3×3 k-mesh, bands at 13 k-points): 88 s on 16 vCPUs (AMD EPYC).", "Together these used 2.4 vCPU-hours."]}}